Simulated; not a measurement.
{"formula": "Na2UHfSe4", "space_group": "P2/m", "property": "magnetic ground state among collinear orders", "method": {"name": "r²SCAN", "program": "dft", "known_error": "On compounds of Ce, Yb and the actinides in our tests, it told rightly whether a magnet has a net moment or is an antiferromagnet in 29 of 41, and gave moments to 30 of 43 that have no magnetic order. Its competing phases and elements may have used any of our builds. Put on one zero, their energies agreed within 0.13 meV per atom in nine of ten, but about one magnetic run in fifty ended in another state."}, "notes": ["The moments are spins alone, and a site's is that within a sphere whose radius is about 0.4 of its atom's shortest bond.", "The values with spin–orbit coupling rest on a further run, with no atom moved and the spins started along c. All the others leave it out. A small change in an actinide's spin doesn't show that the coupling matters little.", "A partly filled 5f shell has several states in r²SCAN, and a calculation can end in one that is up to 0.1 eV per atom above the lowest, with another gap and another ranking of the magnetic orders. In our tests, r²SCAN's volumes for metals with moments on uranium ran from 4% too small to 7% too large.", "The moments on uranium are the spins alone, without the orbital moment, which opposes the spin and is usually as large or larger. The real moments on uranium, and their order, may be quite different, and in many such metals they vanish.", "DFT can miss strong correlation in the 5f bands of uranium, so the real states at the Fermi level may be quite different.", "r²SCAN can give a metal moments that are too large, or that the real one lacks, and can choose the wrong order."], "caution": "Some of these results are doubtful; see the notes after them.", "values": {"magnetic_order": "antiferromagnetic", "kind_of_order_is_decided_in_this_method": true, "net_moment_μB_per_formula_unit": 0.0, "site_moments_μB": {"U": [2.52, -2.52]}, "with_spin_orbit": {"sizes_of_spin_moments_μB": {"U": 2.36}}, "without_it_on_the_same_k_points": {"sizes_of_spin_moments_μB": {"U": 2.52}}, "list_of_orders": [{"order": "the ground state's order (spins opposed in none of the U–U pairs at 3.97 Å, all at 6.96 Å and none at 7.42 Å)", "energy_meV_per_magnetic_atom": -37}, {"order": "spins opposed in none of the U–U pairs at 3.97 Å, all at 6.96 Å and all at 7.42 Å", "energy_meV_per_magnetic_atom": -13.7}, {"order": "parallel spins", "energy_meV_per_magnetic_atom": 0}, {"order": "spins opposed in none of the U–U pairs at 3.97 Å, none at 6.96 Å and all at 7.42 Å", "energy_meV_per_magnetic_atom": 1.8}, {"order": "spins opposed in all of the U–U pairs at 3.97 Å, none at 6.96 Å and all at 7.42 Å", "energy_meV_per_magnetic_atom": 22}]}, "structure": {"cell": {"a": 6.936, "b": 3.967, "c": 7.425, "beta": 107.79}, "sites": [["Na", "1a", 0, 0, 0], ["Na", "1e", 0.5, 0.5, 0], ["U", "1f", 0, 0.5, 0.5], ["Hf", "1g", 0.5, 0, 0.5], ["Se", "2m", 0.2656, 0, 0.7375], ["Se", "2n", 0.2761, 0.5, 0.2744]], "relaxed_in": "r²SCAN", "starting_structure": "a calculated one from the Alexandria database"}, "ground_state": {"method": "r²SCAN", "program": "dft", "energy_above_hull_meV_per_atom": 51}, "notes_on_the_results": {"notes": ["By their coarse meshes of k-points, the list's energies can be several meV off.", "Spins are parallel out to 3.97 Å, and opposed in all of the U–U pairs at 6.94 Å and in none at 7.42 Å. The spins form alternating (100) layers, 6.6 Å apart.", "This is the lowest state found from nine collinear starts. The list's distances and energies, per U, are from rougher runs with fewer k-points, on the structure relaxed from parallel spins. With the two compared states relaxed and with the full k-points, this state lies 17.8 meV per U below parallel spins. The list leaves out further states, from +25 up."]}}